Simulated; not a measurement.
{"formula": "EuMgNiH4", "space_group": "P2_13", "property": "electric field gradients and quadrupole couplings", "method": {"name": "r²SCAN", "program": "our DFT code", "known_error": "In our tests on 74 crystals, none a known magnet or with a U, 83 quadrupole couplings lay typically 10% from the measured ones, but small ones can be far off, and in four salts with nearly degenerate d orbitals Fe's Mössbauer splittings were mostly 1.6 to 3 times too large."}, "notes": ["The gradients are for atoms at rest. Vzz is the tensor's principal value of largest size. A coupling is the size of eQVzz/h, for the isotope's tabulated quadrupole moment Q (Stone, IAEA, INDC(NDS)-0833, 2021). A site's number counts its element's sites in the structure's order.", "Spin–orbit coupling is left out, which can move the gradients at and beside Eu. In our tests it moved some heavy elements' by next to nothing, and Bi's in Bi₂Se₃ by over half.", "The gradient at Ni is less sure than the known error says. In our repeats of gradients over 0.3 × 10²¹ V/m² that passed our other checks, our DFT code's and VASP's sizes differed by over a quarter at 17 of 48 sites of Ni and 12 of 44 of Ir, against 4% of all others.", "We haven't compared a gradient at Eu with measurement, so the known error doesn't cover it.", "The gradients are those of the magnetic state, whose order, uneven filling of the orbitals or slight distortion can give a site a gradient or an asymmetry that the structure's symmetry forbids. Where it makes a site's atoms differ, the largest is given. An NQR line leaves out the hyperfine field of that order, which would split it.", "Our tests had no ²H.", "The remaining notes are on the crystal's structure and ground state.", "r²SCAN can make the volume of a compound of divalent Eu 5% too small.", "r²SCAN puts europium's filled 4f states too high, so the real gap may be much wider than r²SCAN's.", "r²SCAN can choose the wrong magnetic order, or give one to a crystal that really has none."], "values": {"sites": {"Eu": {"Vzz_1e21_V_per_m2": 16.5, "asymmetry": 0.0, "isotope": "151Eu", "quadrupole_coupling_size_MHz": 361, "highest_NQR_line_MHz": 108}, "Mg": {"Vzz_1e21_V_per_m2": 2.52, "asymmetry": 0.0, "Vzz_axis": "along ⟨111⟩", "isotope": "25Mg", "quadrupole_coupling_size_MHz": 12.1, "highest_NQR_line_MHz": 3.64}, "Ni": {"Vzz_1e21_V_per_m2": -3.15, "asymmetry": 0.0, "isotope": "61Ni", "quadrupole_coupling_size_MHz": 12.3, "highest_NQR_line_MHz": 6.16}, "H1": {"Vzz_1e21_V_per_m2": 0.64, "asymmetry": 0.0, "isotope": "2H", "quadrupole_coupling_size_MHz": 0.044, "highest_NQR_line_MHz": 0.033}, "H2": {"Vzz_1e21_V_per_m2": 0.71, "asymmetry": 0.52, "isotope": "2H", "quadrupole_coupling_size_MHz": 0.049, "highest_NQR_line_MHz": 0.043}}}, "structure": {"cell": {"a": 6.781}, "sites": [["Eu", "4a", 0.3454, 0.3454, 0.3454], ["Mg", "4a", 0.6535, 0.6535, 0.6535], ["Ni", "4a", 0.0577, 0.0577, 0.0577], ["H", "4a", 0.9224, 0.9224, 0.9224], ["H", "12b", 0.0475, 0.5751, 0.2346]], "relaxed_in": "r²SCAN", "starting_structure": "a measured one from the Crystallography Open Database"}, "ground_state": {"method": "r²SCAN", "program": "our DFT code", "energy_above_hull_meV_per_atom": 0, "magnetic_order": "ferromagnetic"}, "notes_on_the_results": {"notes": ["Among the atoms of Mg, Vzz lies along 4 different directions."]}, "run_times": {"this_property": ["Our DFT code, r²SCAN single point with electric field gradients (28 atoms, 128 k-points, spin-polarised): 28 s on 16 vCPUs (AMD EPYC)."]}}